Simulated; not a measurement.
{"formula": "GaVO3", "space_group": "P2_1/m", "property": "band gap and magnetic moments under pressure", "method": {"name": "r²SCAN+U (U = 1 eV on V), from cells of slightly less and more volume with the shape and atoms relaxed, at 0 K", "program": "dft", "known_error": "In our tests of r²SCAN on nine mostly stiff crystals without moments, the gap's dE/d ln V was on average 1.0 eV from the measured one and its dE/dP 7 meV per GPa, though a soft crystal's error per GPa can be many times that, and those tests say nothing of a magnet's slopes."}, "notes": ["The remaining notes are on the crystal's structure and ground state.", "In our tests on oxides, the gap in r²SCAN with a U missed measured ones by 0.5 eV on average, and was about as often too wide as too narrow.", "r²SCAN+U can choose the wrong magnetic order, or give one to a crystal that really has none."], "caution": "Some of these results are doubtful; see the notes after them.", "values": {"gap_slope_with_pressure_meV_per_GPa": -10.4, "gap_slope_with_log_volume_eV": 1.02, "least_direct_gap_slope_with_log_volume_eV": 0.9, "log_moment_slope_with_log_volume": 0.19, "hydrostatic_bulk_modulus_GPa": 98.0}, "structure": {"cell": {"a": 5.068, "b": 3.118, "c": 7.317, "beta": 100.73}, "sites": [["Ga", "2e", 0.1533, 0.25, 0.1538], ["V", "2e", 0.2748, 0.25, 0.582], ["O", "2e", 0.4662, 0.25, 0.36], ["O", "2e", 0.7881, 0.25, 0.9628], ["O", "2e", 0.966, 0.25, 0.3579]], "relaxed_in": "r²SCAN+U (U = 1 eV on V)", "starting_structure": "a calculated one from the Alexandria database"}, "ground_state": {"method": "r²SCAN+U", "program": "dft", "energy_above_hull_meV_per_atom": 114, "band_gap_eV": 1.98, "magnetic_order": "antiferromagnetic"}, "notes_on_the_results": {"notes": ["With 2% less and more volume (steps of 0.02 in ln V), and the shape and atoms relaxed, in the same magnetic order, the pressure changes by +1.98 and −1.94 GPa, which is a bulk modulus of 98.0 GPa. Each 1% of volume changes a by 0.22%, b by 0.31% and c by 0.65%, and the angles too.", "The r²SCAN+U gap changes by −19 meV when squeezed and by +22 meV when stretched, so dE/d ln V is 1.02 eV and dE/dP is −10.4 meV per GPa.", "The least direct gap changes by −17 meV when squeezed and by +19 meV when stretched, so its dE/d ln V is 0.90 eV and its dE/dP is −9.2 meV per GPa.", "The integral of the spin density's size, which is 0.41 μB per atom, changes by −0.38% when squeezed and by +0.39% when stretched, so d ln m/d ln V is 0.19.", "A slope of under 1 eV in the volume is within the method's error, so even its sign is unsure.", "The remaining notes are on the crystal's structure and ground state.", "The crystal lies 114 meV per atom above another structure of this formula, one from our own calculations in space group C2/c."]}, "run_times": {"this_property": ["r²SCAN+U relaxation in a fixed cell, 11 runs (20 atoms, 192 k-points, spin-polarised): from 44 s (3 steps) to 90 s (6 steps) on 16 vCPUs (AMD EPYC), summing to 11 min.", "r²SCAN+U single point with band energies, 3 runs (20 atoms, 192 k-points, bands at 96 k-points, spin-polarised): 26 to 37 s each on 16 vCPUs (AMD EPYC), summing to 93 s.", "Together these used 3.4 vCPU-hours."]}}